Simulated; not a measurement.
{"formula": "YCoGa3", "space_group": "Pnma", "property": "relaxed structure and formation energy", "method": {"name": "r²SCAN", "program": "dft", "known_error": "On magnetic metals in our tests, it missed measured formation enthalpies by 0.08 eV per atom and volumes by 2% on average. Its competing phases and elements may have used any of our builds. Put on one zero, their energies agreed within 0.13 meV per atom in nine of ten, but about one magnetic run in fifty ended in another state."}, "notes": ["A learned potential took the relaxation's first steps, and DFT finished it. No distortion of lower symmetry was looked for, except any that an order of spins or orbitals brings, so the crystal may be unstable against one.", "The hull is built from a list of measured and predicted phases of these elements, in the same method. Most of those were relaxed by a learned potential and then loosely by DFT, which in a few left the potential's cell as it was.", "In our tests the cohesive energies of 22 transition metals missed by 0.4 eV per atom on average, and a compound carries its elements' errors in proportion.", "The states at the Fermi level are averaged over about 0.1 eV.", "A label such as Ga1 counts that element's sites, in the structure's order.", "The formation energy is relative to hcp Y (ferromagnetic in r²SCAN, unlike the real metal; the moments lower that metal by about 40 meV per Y atom), ferromagnetic fcc Co (lower in r²SCAN than its usual form) and α-Ga.", "Our list of phases has no other structure of this formula, so none was compared.", "r²SCAN puts the magnetic metals Cr, Fe and Co too low in energy beside many of their compounds, so one that has been made can seem unstable, most of all where that element is among its competing phases. In our tests, the formation energies of CoSb, Co₂P, Zr₂Co, HfCo₂, FeGe, FeSi and Cr₃Si lay about 0.1 to 0.2 eV per atom above measured ones, but those of Pt's alloys with Cr or Fe (CrPt₃, FePt, FePt₃ and Fe₃Pt) lay about as far below."], "caution": "Some of these results are doubtful; see the notes after them.", "values": {"formation_energy_eV_per_atom": -0.506, "energy_above_hull_meV_per_atom": 35, "cohesive_energy_eV_per_atom": 3.98, "band_gap_eV": 0.0, "states_at_fermi_level_per_eV_per_atom": 0.43, "unenhanced_sommerfeld_coefficient_mJ_per_K2_per_mol_of_atoms": 1.01, "density_g_per_cm3": 6.93, "volume_Å3_per_atom": 17.1, "magnetic_order": "antiferromagnetic", "kind_of_order_is_decided_in_this_method": true, "net_moment_μB_per_formula_unit": 0.0, "dimensions_of_bonding": 3, "is_polar": false, "nearest_neighbours_Å": {"Co–Ga": 2.34, "Y–Ga": 2.95}, "neighbours": {"Y": "11 Ga at 2.95 to 3.71 Å, 2 Co at 3.09 Å and 2 Y at 3.82 Å [2 more Co at 3.57 to 3.59 Å]", "Co": "7 Ga at 2.34 to 2.50 Å and 2 Y at 3.09 Å", "Ga1": "3 Co (1 at 2.44 and 2 at 2.50 Å), 6 Ga at 2.59 to 3.00 Å and 3 Y (2 at 2.95 and 1 at 3.08 Å) [distorted cuboctahedron]", "Ga2": "2 Co at 2.46 Å, 6 Ga (1 at 2.59, 1 at 2.84 and 4 at 2.92 Å) and 4 Y (2 at 2.97, 1 at 3.33 and 1 at 3.71 Å)", "Ga3": "2 Co at 2.34 and 2.35 Å (156° apart), 6 Ga (4 at 2.92 and 2 at 3.00 Å) and 4 Y (2 at 3.16, 1 at 3.23 and 1 at 3.24 Å) [distorted cuboctahedron]"}, "lowest_mixture_of_other_formulas": [{"formula": "YGa2", "space_group": "P6/mmm", "share_of_atoms": 0.4, "formation_energy_eV_per_atom": -0.773, "structure_is_from": "the Materials Project"}, {"formula": "Y2Co3Ga9", "space_group": "Cmcm", "share_of_atoms": 0.311, "formation_energy_eV_per_atom": -0.457, "structure_is_from": "the Materials Project"}, {"formula": "YCo6Ga6", "space_group": "Immm", "share_of_atoms": 0.289, "formation_energy_eV_per_atom": -0.31, "structure_is_from": "the Materials Project"}], "energy_above_that_mixture_meV_per_atom": 35}, "structure": {"cell": {"a": 8.134, "b": 4.051, "c": 10.381}, "sites": [["Y", "4c", 0.1977, 0.25, 0.016], ["Co", "4c", 0.1064, 0.25, 0.3523], ["Ga", "4c", 0.0538, 0.25, 0.5838], ["Ga", "4c", 0.3562, 0.25, 0.7204], ["Ga", "4c", 0.3854, 0.25, 0.2917]], "relaxed_in": "r²SCAN", "before_relaxation": {"source": "a calculated one from the Alexandria database", "space_group": "Pnma", "cell": {"a": 8.191, "b": 4.085, "c": 10.453}, "sites": [["Y", "4c", 0.1979, 0.25, 0.0162], ["Co", "4c", 0.1054, 0.25, 0.3521], ["Ga", "4c", 0.054, 0.25, 0.5837], ["Ga", "4c", 0.3563, 0.25, 0.7195], ["Ga", "4c", 0.3852, 0.25, 0.2935]]}}, "notes_on_the_results": {"notes": ["The relaxed crystal is itself among the listed phases, one from Alexandria.", "Only some starts reach its moments, and DFT often gives such a metal moments that the real one lacks, so this one's may not be real."]}, "run_times": {"relaxation_and_ground_state": ["The learned potential PET-OMat, first guess at the structure, which DFT may not use (20 atoms): 7 s on 4 vCPUs (Intel Xeon).", "r²SCAN single point, 4 runs (20 atoms): from 12 s (108 k-points, light settings) to 20 s (36 k-points, spin-polarised) on 4 vCPUs (AMD EPYC), summing to 64 s.", "r²SCAN single point, 16 runs: from 10 s (20 atoms, 108 k-points, spin-polarised, light settings) to 1.9 min (40 atoms, 72 k-points, spin-polarised, light settings) on 16 vCPUs, summing to 9.9 min.", "r²SCAN relaxation, 3 runs: from 15 s (20 atoms, 120 k-points, 5 steps) to 68 s (40 atoms, 72 k-points, spin-polarised, 5 steps) on 16 vCPUs (AMD EPYC), summing to 1.7 min.", "r²SCAN single point with band energies (40 atoms, 144 k-points, bands at 126 k-points, spin-polarised): 3.1 min on 16 vCPUs (AMD EPYC).", "Together these used 4.0 vCPU-hours."]}}